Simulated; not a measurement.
{"formula": "SrC8", "space_group": "Fddd", "property": "plasma frequency and Fermi velocity", "method": {"name": "r²SCAN", "program": "The DFT code and BoltzTraP2 26.3.1", "known_error": "In our tests on 28 metals, its plasma frequencies missed the measured ones by 13% in the median and were mostly too high, most of all in the magnets Fe and FeSn, at 1.7 and 2.6 times the measured."}, "notes": ["BoltzTraP2 interpolated the bands from 1330 irreducible k-points. The sums over the Fermi surface are at 300 K, without spin–orbit coupling. The plasma frequency is Drude's, unscreened. All electrons are taken to have one mean free path λ, which isn't calculated. Correlations that make electrons heavier are left out."], "values": {"plasma_frequency_eV": 4.85, "rms_fermi_velocity_1e5_m_per_s": 7.42, "resistivity_times_mean_free_path_1e-16_ohm_m2": 16.6, "lowest_plasma_frequency_eV": 1.72, "highest_plasma_frequency_eV": 5.87, "resistivity_times_mean_free_path_along_best_axis_1e-16_ohm_m2": 11.7, "resistivity_times_mean_free_path_along_worst_axis_1e-16_ohm_m2": 90.7}, "structure": {"origin_choice": 2, "cell": {"a": 4.975, "b": 8.622, "c": 19.15}, "sites": [["Sr", "8a", 0.125, 0.125, 0.125], ["C", "32h", 0.1243, 0.2914, 0.7474], ["C", "32h", 0.1244, 0.2918, 1]], "relaxed_in": "r²SCAN", "starting_structure": "a calculated one from the Open Quantum Materials Database"}, "ground_state": {"method": "r²SCAN", "program": "dft", "energy_above_hull_meV_per_atom": 2, "magnetic_order": "none"}, "notes_on_the_results": {"notes": ["The plasma frequency is 5.87 eV along a, 5.77 along b and 1.72 along c, with a root mean square of 4.85. On their own k-mesh, these sums have 0.19 states per eV and atom at the Fermi level.", "The resistivity times λ is 11.7 × 10⁻¹⁶ Ω m² along a, 11.8 along b and 90.7 along c, with a harmonic mean of 16.6."]}, "run_times": {"this_property": ["r²SCAN single point with band energies, 7 runs (18 atoms, 240 k-points): from 7 s (bands at 77 k-points) to 27 s (bands at 1,330 k-points) on 16 vCPUs (AMD EPYC), summing to 2.0 min.", "BoltzTraP2, band interpolation and Boltzmann transport, 4 runs (18 atoms, 6 bands): from 5 s (221 irreducible k-points) to 13 s (1,330 irreducible k-points) on 4 vCPUs (AMD EPYC), summing to 33 s.", "Together these used 34 vCPU-minutes."]}}